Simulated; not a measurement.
{"title": "PH₂C(CH₃)₃(g) → PHC(CH₃)₃* + H*, at the two atoms of one dimer (bare As and bare As) on GaAs(001)-β2(2×4)", "sort": "dissociative adsorption", "process": "epitaxy on GaAs from the vapour, or its doping, pretreatment or contamination", "equation": "PH₂C(CH₃)₃(g) → PHC(CH₃)₃* + H*", "surface": "GaAs(001)-β2(2×4): two As dimers on top and one in a trench. It is clean. The site is the two atoms of one dimer (As and As), which are bare. That dimer is a top one. In the equation, * marks a group on the surface.", "molecules": ["tert-butylphosphine"], "series": [{"series": "dissociative adsorption, as the reaction changes (crystal: GaAs; face: (001)-β2(2×4); cover of the other sites: none; at the two atoms of one dimer (bare As and bare As))", "what_changes": "the reaction", "here": "PH₂C(CH₃)₃(g) → PHC(CH₃)₃* + H*"}, {"series": "dissociative adsorption, as the face changes (reaction: PH₂C(CH₃)₃(g) → PHC(CH₃)₃* + H*; crystal: GaAs; cover of the other sites: none)", "what_changes": "the face", "here": "(001)-β2(2×4), at the two atoms of one dimer (bare As and bare As)"}, {"series": "dissociative adsorption, as the crystal changes (reaction: PH₂C(CH₃)₃(g) → PHC(CH₃)₃* + H*; face: (001)-β2(2×4); cover of the other sites: none; at the two atoms of one dimer (bare As and bare As))", "what_changes": "the crystal", "here": "GaAs"}, {"series": "dissociative adsorption, as the site changes (reaction: PH₂C(CH₃)₃(g) → PHC(CH₃)₃* + H*; crystal: GaAs; face: (001)-β2(2×4); cover of the other sites: none)", "what_changes": "the site", "here": "at the two atoms of one dimer (bare As and bare As)"}], "method": {"slab": "The slab has 7 atomic layers, and was built at the bulk's r²SCAN+rVV10 lattice constants. Its lowest two layers are held, as is the underside's ending of H on three dangling bonds in four. The top's reconstruction and cover were chosen, and weren't tested against others. For this record DFT relaxed all but the 56 held atoms of the slab's 124 (Ga₄₄As₅₆H₂₄), in a periodic cell of 15.97 by 15.97 Å at 90° (2.55 nm²) that is 27.5 Å high.", "dft": "Plane-wave PAW DFT in our DFT code, with a cutoff of 510 eV (around which the plane waves fade out), the single k-point (0.25, 0.25), Gaussian smearing of 0.02 eV and a dipole correction. Each gas is one molecule in a box, at the same cutoff. Structures were converged on r²SCAN+rVV10's own forces, to 0.03 eV/Å unless a doubt says otherwise, by our optimiser, in which a learned potential only chooses the next point. Each energy is then a single point with a search for lower electronic states, magnetic ones included. The values in HSE06-D3(BJ), rev-vdW-DF2, RPBE and ωB97M-V are such single points on r²SCAN+rVV10's structures, and not those methods' own minima or saddles. RPBE has no dispersion term, so can put a state that dispersion binds, as it does a large adsorbed molecule, far too high.", "search": "Paths were searched with the potential PET-MAD (PET-MAD-S 1.6, learned from r²SCAN without spin), with D3(BJ) added. From 2 choices of reacting atoms it relaxed 112 poses with the bonds half made, tried to climb from 20 of them to saddles, and drove the bonds from 10 other starts, and found 15 paths, repeats included. 3 of the lowest paths were then tried in DFT. The record gives one that runs downhill from the gas if there is one, and otherwise the lowest, preferring those without side reactions. Each saddle has a negative curvature in DFT, and was followed down on both sides. A lower path, or another reaction altogether, may exist. Any barrier between the gas and the path's start wasn't searched for in DFT.", "zero_point_terms": "They are harmonic, from the vibrations of 10 atoms at and around the reacting bonds, with all the others held. Each is for r²SCAN+rVV10's own states, and needn't suit a method whose value is between others. None is given for a value whose free molecule isn't wholly among those atoms.", "warnings": "The optimiser's points go through the program's interface for dynamics, which can warn of a trajectory's energy whenever the search jumps to an unrelated structure. A real change of electronic state at a given structure shows against its single point, and is then listed as a doubt."}, "known_errors": ["This sort of step missed our check against measurements. Against 3 measured activation energies of hydrides' and HCl's sticking on Si(001) and Ge(001), with zero-point terms added and the lowest of our mechanisms for each, r²SCAN+rVV10 was off by 0.33 eV on average (98% of their mean size), and too low in each. On the same structures the error was 0.26 eV (77%) in HSE06-D3(BJ), 0.21 eV (62%) in rev-vdW-DF2, 0.19 eV (57%) in RPBE. An apparent activation energy of sticking is only a rough measure of the saddle's energy from the gas.", "In 94 random steps of this kind, a second search with two to four times the tries found a path more than 0.1 eV lower, or one with no barrier, in 6, where barriers averaged 1.0 eV. Six slower ones hadn't ended, and neither search can find a mechanism that wasn't among its routes.", "On our structures, mostly of non-metals, VASP's single points repeated 133 of r²SCAN+rVV10's barriers to 0.008 eV on average (1% of their mean size), and 159 reaction energies to 0.012 eV (1%). A finer k-mesh moved such values by under 0.01 eV on average (under 1%), and by 0.17 eV at most.", "Energies are electronic ones, extrapolated to no smearing, with no zero-point, thermal or entropy terms and no spin–orbit coupling. They hold for this slab and coverage, and the slab's size wasn't varied for this case."], "doubts": ["Some of these results are doubtful; see the notes after them."], "reacting_bonds": {"site_and_mechanism": "PHC(CH₃)₃ goes to a surface As atom and H to the other", "bonds_to_form": ["P125–As6", "H139–As4"], "bonds_to_break": ["P125–H139"], "bonds_free_to_break_or_stay": ["As4–As6"]}, "outcome": "Two saddles were found on the path.", "values": [{"quantity": "barrier", "definition": "The energy of saddle 2 less that of the adsorbed complex. It's the path's largest rise from a minimum to a later saddle. The path itself starts 0.25 eV above the latter, and no barrier between those two was calculated.", "eV": {"r²SCAN+rVV10": 1.79, "HSE06-D3(BJ)": 1.84, "rev-vdW-DF2": 1.58, "RPBE": 1.5, "ωB97M-V": 2.05}, "agreement": "The slab's 4 methods with dispersion span 0.47 eV, or 26% of r²SCAN+rVV10's value.", "zero_point_term_to_add_eV": {"r²SCAN+rVV10": -0.05}}, {"quantity": "saddle's energy from the gas", "definition": "The energy of saddle 2 less that of the reactants apart. It's negative where the saddle lies below the gas's level.", "eV": {"r²SCAN+rVV10": 0.41, "HSE06-D3(BJ)": 0.24, "rev-vdW-DF2": 0.44, "RPBE": 1.21, "ωB97M-V": 0.66}, "agreement": "The slab's 4 methods with dispersion agree on the sign, and span 0.42 eV, or 102% of r²SCAN+rVV10's value. RPBE, without dispersion, has the same sign as r²SCAN+rVV10."}, {"quantity": "reverse barrier", "definition": "The energy of saddle 1 less that of intermediate 2. It's the largest such rise on the way back from the path's end.", "eV": {"r²SCAN+rVV10": 0.86, "HSE06-D3(BJ)": 0.94, "rev-vdW-DF2": 0.82, "RPBE": 0.77, "ωB97M-V": 1.26}, "agreement": "The slab's 4 methods with dispersion span 0.44 eV, or 51% of r²SCAN+rVV10's value.", "zero_point_term_to_add_eV": {"r²SCAN+rVV10": -0.07}}, {"quantity": "adsorption energy", "definition": "The energy of the adsorbed complex less that of the reactants apart. It's negative where the gas binds, before it reacts. Only places near the reacting sites were searched.", "eV": {"r²SCAN+rVV10": -1.38, "HSE06-D3(BJ)": -1.6, "rev-vdW-DF2": -1.14, "RPBE": -0.29, "ωB97M-V": -1.39}, "agreement": "The slab's 4 methods with dispersion agree on the sign, and span 0.46 eV, or 33% of r²SCAN+rVV10's value. RPBE, without dispersion, has the same sign as r²SCAN+rVV10."}, {"quantity": "reaction energy", "definition": "The energy of the path's end less that of the reactants apart. It's negative where the step releases energy. The product is the minimum in which this path ends, and may not be the lowest.", "eV": {"r²SCAN+rVV10": -0.32, "HSE06-D3(BJ)": -0.55, "rev-vdW-DF2": -0.18, "RPBE": 0.61, "ωB97M-V": -0.28}, "agreement": "The slab's 4 methods with dispersion agree on the sign, and span 0.37 eV, or 116% of r²SCAN+rVV10's value. RPBE, without dispersion, has the opposite sign to r²SCAN+rVV10."}, {"quantity": "reaction energy to the lowest product found", "definition": "The same equation's energy, to the lowest product of a separate search over sites and conformers, which a learned potential proposed and DFT relaxed. No path to that product was calculated. This case's series take this value. Its route or site, before it relaxed: PHC(CH₃)₃ goes to a surface As atom and H to the other. In it As4 is bonded to P125, Ga14 and Ga13; As6 is bonded to H139, Ga17 and Ga16; P125 is bonded to H140, C126 and As4; H139 is bonded to As6.", "eV": {"r²SCAN+rVV10": -0.64, "HSE06-D3(BJ)": -0.86, "rev-vdW-DF2": -0.47, "RPBE": 0.41, "ωB97M-V": -0.74}, "agreement": "The slab's 4 methods with dispersion agree on the sign, and span 0.39 eV, or 61% of r²SCAN+rVV10's value. RPBE, without dispersion, has the opposite sign to r²SCAN+rVV10."}], "rate_constants": {"about": "log₁₀ of rates in s⁻¹ over one saddle at one site, by harmonic transition-state theory. Each takes its method's energies, and r²SCAN+rVV10's quantum vibrations of the atoms that the zero-point terms cover, with those under 50 cm⁻¹ raised to that. The spread is that of the methods with dispersion. It isn't the whole error, since tunnelling, other paths, anharmonic motion and the other atoms' entropy are left out. None is given where a barrier is too low for the theory, or from a molecule that the method binds by under 3kT. They haven't been checked against measurements, and aren't rates of growth or etching.", "tables": [{"of": "From the adsorbed complex over saddle 2. The molecule can desorb instead, so this doesn't rank gases by how readily they react.", "rates": [{"celsius": 400, "log10_per_second": {"r²SCAN+rVV10": -0.5, "HSE06-D3(BJ)": -0.9, "rev-vdW-DF2": 1.0, "RPBE": 1.6, "ωB97M-V": -2.5}, "spread_in_decades": 3.5}, {"celsius": 550, "log10_per_second": {"r²SCAN+rVV10": 1.9, "HSE06-D3(BJ)": 1.5, "rev-vdW-DF2": 3.2, "RPBE": 3.6, "ωB97M-V": 0.3}, "spread_in_decades": 2.9}, {"celsius": 700, "log10_per_second": {"r²SCAN+rVV10": 3.5, "HSE06-D3(BJ)": 3.3, "rev-vdW-DF2": 4.6, "RPBE": 5.0, "ωB97M-V": 2.2}, "spread_in_decades": 2.4}]}, {"of": "Backwards from intermediate 2 over saddle 1.", "rates": [{"celsius": 400, "log10_per_second": {"r²SCAN+rVV10": 6.9, "HSE06-D3(BJ)": 6.3, "rev-vdW-DF2": 7.2, "RPBE": 7.6, "ωB97M-V": 3.9}, "spread_in_decades": 3.3}, {"celsius": 550, "log10_per_second": {"r²SCAN+rVV10": 8.0, "HSE06-D3(BJ)": 7.5, "rev-vdW-DF2": 8.2, "RPBE": 8.5, "ωB97M-V": 5.5}, "spread_in_decades": 2.7}, {"celsius": 700, "log10_per_second": {"r²SCAN+rVV10": 8.8, "HSE06-D3(BJ)": 8.4, "rev-vdW-DF2": 9.0, "RPBE": 9.2, "ωB97M-V": 6.7}, "spread_in_decades": 2.3}]}]}, "notes": ["Where two minima follow each other on the path, the saddle between them wasn't located. They can differ in conformation or in bonding."], "states": {"about": "All of these are r²SCAN+rVV10's, unless a key names another method. An atom's number is its place in the cell, and a bonded neighbour is any atom within about 1.3 times the sum of the covalent radii, which at a saddle can be a mere contact. Energies count from the surface before the step, with any arriving gas far away. An imaginary wavenumber is from DFT's curvature along a direction that the optimiser's model gave, so its size is a lower limit. Stiff vibrations are the harmonic ones above 1300 cm⁻¹, of the atoms around the reacting bonds alone. Bader's charges are left out where their basins were doubtful, and on a slab with covalent bonds between like atoms, where their signs can mislead. Löwdin's are on another scale, and are too positive by the electrons that their orbitals miss, as their mean shows. A slab's gap and edges are those of the whole thin slab at its k-points, surface states and underside included, so they aren't the material's own. Those points omit Γ, so they can overstate even the slab's gap, and serve only to compare states. Where a molecule has no bound empty level, its LUMO is a state of its box. The dipole is the whole cell's, and is positive where its positive end is on top.", "in_order": [{"state": "the surface before the step", "is": "a minimum", "lengths_Å": {"As4–As6": 2.51}, "bonded_neighbours_Å": {"As4": "Ga14 2.39, Ga13 2.52, As6 2.51", "As6": "Ga17 2.39, Ga16 2.52, As4 2.51"}, "loewdin_charges_e": {"As4": -0.03, "As6": -0.03, "mean of all atoms": 0.03}, "gap_eV": {"r²SCAN+rVV10": 1.57, "HSE06-D3(BJ)": 2.01}, "band_edges_from_the_vacuum_eV": {"r²SCAN+rVV10": {"highest_filled": -5.35, "lowest_empty": -3.77}, "HSE06-D3(BJ)": {"highest_filled": -5.56, "lowest_empty": -3.55}}, "dipole_e_Å": -0.84}, {"state": "the arriving gas", "is": "a molecule of PC₄H₁₁", "lengths_Å": {"P125–H139": 1.42}, "stiff_vibrations_per_cm": [2367, 2375], "bonded_neighbours_Å": {"P125": "H140 1.42, H139 1.42, C126 1.88", "H139": "P125 1.42"}, "loewdin_charges_e": {"P125": 0.2, "H139": 0.01, "mean of all atoms": 0.03}, "homo_lumo_gap_eV": {"r²SCAN+rVV10": 5.8, "HSE06-D3(BJ)": 6.06}}, {"state": "the adsorbed complex", "is": "a minimum off the path, the lowest that was found with the gas whole, which may lie at another site", "energy_eV": -1.38, "lengths_Å": {"P125–H139": 1.41, "P125–Ga14": 2.45, "P125–As27": 3.71}, "stiff_vibrations_per_cm": [2409, 2441], "bonded_neighbours_Å": {"Ga14": "As4 2.43, As31 2.44, As27 2.50, P125 2.45", "As27": "Ga11 2.45, Ga43 2.45, Ga14 2.50, Ga44 2.57", "P125": "H139 1.41, H140 1.41, C126 1.85, Ga14 2.45", "H139": "P125 1.41"}, "loewdin_charges_e": {"Ga14": 0.05, "As27": -0.06, "P125": 0.53, "H139": 0.05, "mean of all atoms": 0.03}, "gap_eV": {"r²SCAN+rVV10": 1.6, "HSE06-D3(BJ)": 2.03}, "dipole_e_Å": -0.33, "other_bonds_since_the_reactants": "Ga14–P125 formed"}, {"state": "the path's start", "is": "a minimum", "energy_eV": -1.13, "lengths_Å": {"P125–As6": 4.5, "H139–As4": 3.13, "P125–H139": 1.41, "As4–As6": 2.51}, "other_bonds_since_the_reactants": "Ga14–P125 formed"}, {"state": "saddle 1", "is": "a saddle", "energy_eV": -0.05, "lengths_Å": {"P125–As6": 4.36, "H139–As4": 1.77, "P125–H139": 1.79, "As4–As6": 2.48}, "angles_deg": {"H139–P125–As6": 47, "As4–As6–P125": 44, "P125–H139–As4": 122, "As6–As4–H139": 106}, "imaginary_wavenumber_per_cm": 725, "stiff_vibrations_per_cm": [2394], "bonded_neighbours_Å": {"As4": "H139 1.77, As6 2.48, Ga14 2.49, Ga13 2.50", "As6": "Ga17 2.39, Ga16 2.52, As4 2.48", "P125": "H140 1.42, H139 1.79, C126 1.88, Ga14 2.36", "H139": "As4 1.77, P125 1.79"}, "loewdin_charges_e": {"As4": 0.0, "As6": -0.04, "P125": 0.25, "H139": 0.07, "mean of all atoms": 0.03}, "gap_eV": {"r²SCAN+rVV10": 1.57, "HSE06-D3(BJ)": 2.01}, "dipole_e_Å": -0.48, "other_bonds_since_the_reactants": "Ga14–P125 formed"}, {"state": "intermediate 1", "is": "a minimum", "energy_eV": -0.7, "lengths_Å": {"P125–As6": 4.57, "H139–As4": 1.51, "P125–H139": 3.35, "As4–As6": 2.48}, "other_bonds_since_the_reactants": "Ga14–P125 formed"}, {"state": "intermediate 2", "is": "a minimum", "energy_eV": -0.92, "lengths_Å": {"P125–As6": 4.95, "H139–As4": 1.51, "P125–H139": 4.29, "As4–As6": 2.49}, "stiff_vibrations_per_cm": [2188, 2329], "bonded_neighbours_Å": {"As4": "H139 1.51, As6 2.49, Ga14 2.50, Ga13 2.51", "As6": "Ga17 2.40, Ga16 2.53, As4 2.49", "P125": "H140 1.43, C126 1.89, Ga14 2.33", "H139": "As4 1.51"}, "loewdin_charges_e": {"As4": 0.16, "As6": -0.04, "P125": 0.12, "H139": 0.04, "mean of all atoms": 0.03}, "gap_eV": {"r²SCAN+rVV10": 1.56, "HSE06-D3(BJ)": 2.0}, "dipole_e_Å": -0.5, "other_bonds_since_the_reactants": "Ga14–P125 formed"}, {"state": "saddle 2", "is": "a saddle", "energy_eV": 0.41, "lengths_Å": {"P125–As6": 2.84, "H139–As4": 1.51, "P125–H139": 3.37, "As4–As6": 2.47}, "angles_deg": {"H139–P125–As6": 58, "As4–As6–P125": 75, "P125–H139–As4": 72, "As6–As4–H139": 96}, "imaginary_wavenumber_per_cm": 125, "stiff_vibrations_per_cm": [2184, 2361], "bonded_neighbours_Å": {"As4": "H139 1.51, Ga14 2.44, Ga13 2.47, As6 2.47", "As6": "Ga17 2.39, As4 2.47, P125 2.84", "P125": "H140 1.42, C126 1.88, Ga14 2.39, As6 2.84", "H139": "As4 1.51"}, "loewdin_charges_e": {"As4": 0.17, "As6": 0.07, "P125": 0.25, "H139": 0.04, "mean of all atoms": 0.03}, "gap_eV": {"r²SCAN+rVV10": 1.37, "HSE06-D3(BJ)": 1.77}, "dipole_e_Å": -0.29, "other_bonds_since_the_reactants": "Ga14–P125 formed, and As6–Ga16 parted"}, {"state": "the path's end", "is": "a minimum", "energy_eV": -0.32, "lengths_Å": {"P125–As6": 2.33, "H139–As4": 1.51, "P125–H139": 3.63, "As4–As6": 2.5}, "stiff_vibrations_per_cm": [2178, 2357], "bonded_neighbours_Å": {"As4": "H139 1.51, Ga14 2.45, Ga13 2.53, As6 2.50", "As6": "P125 2.33, As4 2.50, Ga17 2.60", "P125": "H140 1.42, C126 1.86, As6 2.33, Ga14 2.42", "H139": "As4 1.51"}, "loewdin_charges_e": {"As4": 0.13, "As6": -0.01, "P125": 0.48, "H139": 0.04, "mean of all atoms": 0.03}, "gap_eV": {"r²SCAN+rVV10": 1.44, "HSE06-D3(BJ)": 1.88}, "dipole_e_Å": -0.11, "other_bonds_since_the_reactants": "Ga14–P125 and Ga16–Ga17 formed, and As6–Ga16 parted"}]}, "structures": {"about": "Positions in Å of the reacting groups and the atoms that hold them, with the vacuum along +z. The slab is periodic in its plane, so two bonded atoms may be printed a cell apart. The minima and saddles are r²SCAN+rVV10's.", "the path's start": "As4 7.96 6.72 15.59; As6 8.01 9.23 15.62; Ga13 6.06 6.20 14.10; Ga14 9.75 6.14 14.03; Ga16 6.07 9.79 14.10; Ga17 9.45 9.83 13.81; P125 11.48 6.37 15.84; C126 13.07 5.54 16.33; C127 14.17 5.93 15.34; H128 15.08 5.38 15.59; H129 13.91 5.67 14.31; H130 14.39 7.00 15.38; C131 13.45 5.99 17.74; H132 14.38 5.50 18.03; H133 13.61 7.07 17.79; H134 12.69 5.72 18.47; C135 12.79 4.04 16.30; H136 12.50 3.70 15.30; H137 13.71 3.50 16.56; H138 12.02 3.76 17.02; H139 10.70 6.15 17.00; H140 11.74 7.75 16.03", "saddle 1": "As4 7.95 6.82 15.38; As6 8.00 9.29 15.61; Ga13 5.91 6.16 14.08; Ga14 9.90 6.12 14.02; Ga16 6.05 9.79 14.11; Ga17 9.48 9.84 13.81; P125 10.84 6.03 16.18; C126 12.53 5.31 16.59; C127 13.59 5.95 15.69; H128 14.57 5.51 15.92; H129 13.38 5.76 14.64; H130 13.65 7.03 15.85; C131 12.83 5.60 18.07; H132 13.80 5.17 18.33; H133 12.87 6.67 18.26; H134 12.07 5.16 18.72; C135 12.45 3.80 16.35; H136 12.24 3.58 15.30; H137 13.41 3.33 16.59; H138 11.68 3.34 16.97; H139 9.11 6.21 16.56; H140 11.07 7.41 16.37", "saddle 2": "As4 7.98 6.56 15.15; As6 8.75 8.75 15.97; Ga13 5.85 6.16 13.96; Ga14 10.08 6.13 13.97; Ga16 6.38 9.81 14.11; Ga17 9.22 9.75 13.84; P125 11.09 7.16 15.88; C126 12.04 5.95 16.95; C127 13.18 5.35 16.13; H128 13.76 4.66 16.76; H129 12.81 4.78 15.27; H130 13.86 6.12 15.76; C131 12.59 6.71 18.16; H132 13.14 6.02 18.80; H133 13.27 7.50 17.85; H134 11.79 7.15 18.75; C135 11.07 4.85 17.40; H136 10.66 4.30 16.55; H137 11.60 4.13 18.04; H138 10.24 5.26 17.98; H139 8.04 5.86 16.49; H140 12.14 7.99 15.41", "the path's end": "As4 8.11 6.43 15.28; As6 9.37 8.34 16.26; Ga13 5.93 6.19 14.00; Ga14 10.00 6.03 13.79; Ga16 6.38 9.88 13.95; Ga17 8.92 9.68 14.07; P125 11.24 7.15 15.54; C126 12.13 6.23 16.88; C127 13.34 5.58 16.22; H128 13.91 5.03 16.98; H129 13.05 4.87 15.44; H130 14.01 6.32 15.78; C131 12.56 7.21 17.98; H132 13.10 6.66 18.76; H133 13.23 7.97 17.58; H134 11.70 7.70 18.44; C135 11.18 5.17 17.45; H136 10.85 4.47 16.68; H137 11.71 4.59 18.21; H138 10.31 5.62 17.92; H139 8.17 5.45 16.43; H140 12.22 8.08 15.10"}, "notes_on_the_results": {"doubts": ["In the adsorbed complex the molecule is bonded to Ga14, outside the named site. So a value that counts from or to that complex isn't this site's own."]}, "run_times": ["relaxations with the learned potential PET-MAD and D3(BJ) (124 atoms): 31 s on 8 vCPUs (AMD EPYC).", "search for the step's paths with the learned potential PET-MAD and D3(BJ) (140 atoms): 3,927 s on 16 vCPUs (AMD EPYC).", "r²SCAN+rVV10 relaxation in our DFT code, with the learned potential PET-MAD choosing the steps, 6 runs (124 to 140 atoms): 123 to 487 s each on 16 vCPUs (AMD EPYC, Intel Xeon).", "r²SCAN+rVV10 single point in our DFT code, with a search for lower electronic states, 12 runs (124 to 140 atoms): 234 to 1,127 s each on 16 vCPUs (AMD EPYC, AMD EPYC 9755, Intel Xeon, Intel Xeon 6975P-C).", "r²SCAN+rVV10 relaxation of a molecule in our DFT code, with the learned potential PET-MAD choosing the steps (16 atoms): 19 s on 8 vCPUs (AMD EPYC).", "r²SCAN+rVV10 single point of a molecule in our DFT code, with a search for lower electronic states (16 atoms): 26 s on 8 vCPUs (AMD EPYC).", "r²SCAN+rVV10 search for saddles and their ends in our DFT code, with the learned potential PET-MAD choosing the steps (140 atoms): 5,266 s on 16 vCPUs (Intel Xeon 6975P-C).", "search for the lowest product with the learned potential PET-MAD and D3(BJ) (140 atoms): 624 s on 16 vCPUs (AMD EPYC).", "rev-vdW-DF2 single point in our DFT code, with a search for lower electronic states, 3 runs (124 to 140 atoms): 241 to 384 s each on 16 vCPUs (AMD EPYC, Intel Xeon).", "RPBE single point in our DFT code, with a search for lower electronic states, 3 runs (124 to 140 atoms): 142 to 277 s each on 16 vCPUs (AMD EPYC, Intel Xeon).", "HSE06-D3(BJ) single point in our DFT code, with a search for lower electronic states, 2 runs (140 atoms): 44 to 48 s each on one H100.", "ωB97M-V single point in our DFT code, with a search for lower electronic states, 2 runs (140 atoms): 122 to 133 s each on one H100.", "rev-vdW-DF2 single point of a molecule in our DFT code, with a search for lower electronic states (16 atoms): 16 s on 8 vCPUs (AMD EPYC).", "RPBE single point of a molecule in our DFT code, with a search for lower electronic states (16 atoms): 11 s on 8 vCPUs (AMD EPYC).", "HSE06-D3(BJ) single point of a molecule in our DFT code, with a search for lower electronic states (16 atoms): 23 s on 8 vCPUs (AMD EPYC).", "ωB97M-V single point of a molecule in our DFT code, with a search for lower electronic states (16 atoms): 53 s on 8 vCPUs (AMD EPYC).", "a run of our DFT code that needed more memory, 4 runs (124 to 140 atoms): 432 to 1,515 s each on 16 vCPUs (AMD EPYC, Intel Xeon).", "HSE06-D3(BJ) single point in our DFT code, with a search for lower electronic states (124 atoms): 2,508 s on 32 vCPUs (Intel Xeon).", "ωB97M-V single point in our DFT code, with a search for lower electronic states (124 atoms): 3,256 s on 32 vCPUs (AMD EPYC).", "rev-vdW-DF2 single points on 4 structures in our DFT code, with a search for lower electronic states (140 atoms): 881 s on 16 vCPUs (AMD EPYC).", "RPBE single points on 4 structures in our DFT code, with a search for lower electronic states (140 atoms): 1,320 s on 16 vCPUs (Intel Xeon).", "HSE06-D3(BJ) single points on 4 structures in our DFT code, with a search for lower electronic states (140 atoms): 4,160 s on 32 vCPUs (AMD EPYC).", "ωB97M-V single points on 4 structures in our DFT code, with a search for lower electronic states (140 atoms): 22,745 s on 32 vCPUs (Intel Xeon).", "r²SCAN+rVV10 force constants by finite differences in our DFT code, 6 runs (124 to 140 atoms): 1,491 to 6,617 s each on 16 vCPUs (AMD EPYC, Intel Xeon).", "r²SCAN+rVV10 force constants by finite differences in our DFT code (16 atoms): 73 s on 8 vCPUs (AMD EPYC)."]}